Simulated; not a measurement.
{"material": "amorphous Ge₃₁Ga₁₁Se₄₈Te₁₀", "nominal_atomic_percent": {"Ga": 11.0, "Ge": 31.0, "Se": 48.0, "Te": 10.0}, "how_its_cells_were_made": "A learned potential (a NEP) cooled 6 melts of about 100 atoms (starting temperature 1200 K) at 0.7 K/ps, under 0.3 GPa, and another, PET-MAD, annealed them. VASP, in r²SCAN+rVV10 without spin, then relaxed each glass's atoms and volume at 0 K. The melts were cooled under a load, which was chosen to bring six trial glasses near their measured densities. So fast a quench leaves more disorder than a real glass has, and the composition may really crystallise or unmix.", "cell": "Number 2 of 6. One cell's values scatter about the glass's.", "atoms_in_the_cell": {"Ga": 12, "Ge": 32, "Se": 49, "Te": 10}, "structure": {"method": "A learned potential's quench, last relaxed in r²SCAN+rVV10 by our DFT code.", "cubic_cell_side_angstrom": 14.384, "positions_angstrom": {"Ga": [[8.01, 4.44, 3.12], [2.31, 4.53, 1.33], [4.29, 12.89, 12.09], [0.13, 9.12, 9.49], [6.09, 12.94, 1.31], [7.34, 11.39, 11.99], [9.59, 3.77, 14.02], [3.41, 10.22, 0.61], [12.93, 7.91, 12.39], [1.04, 11.0, 12.33], [1.43, 1.52, 6.76], [13.8, 9.21, 5.81]], "Ge": [[3.77, 13.5, 4.12], [2.4, 8.23, 7.31], [11.64, 11.9, 5.72], [10.54, 14.11, 8.04], [1.64, 13.78, 9.8], [9.25, 10.88, 8.47], [1.29, 7.65, 14.14], [7.82, 7.89, 10.3], [0.27, 4.47, 4.18], [4.76, 4.95, 3.64], [2.5, 7.06, 10.81], [5.84, 5.81, 7.98], [10.07, 8.61, 5.39], [11.4, 11.16, 12.15], [9.89, 12.38, 1.74], [4.64, 14.22, 7.83], [3.0, 7.95, 3.72], [12.76, 2.49, 11.7], [6.07, 3.41, 0.69], [3.87, 11.06, 3.7], [9.93, 4.4, 9.69], [7.74, 6.05, 6.32], [2.38, 4.07, 8.46], [1.15, 1.2, 2.46], [9.83, 4.65, 6.12], [5.78, 4.5, 10.14], [10.12, 9.44, 13.57], [10.49, 0.54, 13.52], [8.67, 4.01, 11.75], [6.64, 13.83, 9.46], [11.97, 5.86, 5.4], [13.47, 2.65, 0.6]], "Se": [[13.32, 2.53, 2.97], [8.01, 8.42, 6.48], [1.05, 7.45, 5.28], [3.49, 4.29, 10.7], [6.36, 13.38, 13.29], [3.77, 5.5, 6.86], [9.9, 3.42, 4.06], [10.59, 7.06, 3.71], [11.92, 8.02, 6.88], [2.83, 12.65, 8.05], [4.31, 9.52, 5.36], [12.31, 9.05, 10.41], [0.82, 6.46, 1.75], [2.41, 3.18, 3.39], [0.83, 6.83, 8.87], [6.86, 6.38, 4.0], [14.28, 12.67, 11.05], [7.96, 13.32, 2.75], [2.62, 12.16, 13.78], [12.05, 4.12, 13.75], [1.93, 10.07, 2.58], [13.27, 10.95, 4.3], [9.7, 12.7, 13.76], [11.7, 11.65, 8.11], [5.59, 7.88, 9.09], [9.45, 11.98, 10.79], [8.05, 5.21, 0.82], [0.62, 10.33, 7.52], [4.23, 14.37, 1.96], [5.56, 13.69, 5.63], [0.24, 0.99, 8.8], [14.15, 9.58, 13.95], [0.43, 6.34, 12.31], [3.76, 2.06, 7.22], [3.54, 8.23, 13.73], [14.36, 3.37, 6.3], [7.02, 5.9, 11.74], [5.48, 10.6, 1.84], [10.98, 7.19, 13.54], [6.18, 2.85, 3.19], [9.39, 6.52, 8.82], [4.54, 5.42, 1.06], [10.55, 1.36, 11.34], [2.13, 9.7, 10.69], [9.6, 10.92, 5.02], [3.3, 0.46, 11.16], [9.2, 1.69, 0.68], [8.2, 13.04, 7.59], [11.33, 14.23, 5.61]], "Te": [[10.57, 9.89, 1.72], [1.42, 2.89, 13.88], [11.81, 13.99, 2.56], [7.51, 9.3, 13.45], [9.12, 2.76, 7.8], [6.82, 2.31, 11.1], [5.41, 11.38, 10.2], [12.98, 0.04, 14.38], [12.5, 4.38, 9.86], [1.29, 14.07, 4.82]]}}, "density": {"method": "The volume that VASP's r²SCAN+rVV10 gave after the learned potential's quench.", "known_error": "It was about 4% under the measured density in 32 chalcogenide glasses and films.", "g_per_cm3": 4.63}, "thermal_conductivity": {"method": "Calculated by the harmonic theory of Allen and Feldman, in r²SCAN+rVV10 without spin, by our plane-wave PAW DFT code. That relaxed the cell's atoms again at its volume, to 0.003 eV/Å, and found its force constants by perturbation theory, at 420 eV and Γ. They were interpolated to 4×4×4 wavevectors, with the long-ranged forces of the Born charges. A mode's diffusivity sums its couplings to the others by the heat flux, and we gave that sum's delta function a Gaussian's standard deviation of 0.41 meV, which is four spacings of the lower half of the modes. The modes have Bose–Einstein statistics, and the structure is frozen at every temperature. Anharmonicity, the long free paths of sound waves, any electrons' heat and a film's interfaces are left out.", "known_error": "It usually reads low, and it failed its check on changes. For about 35 chalcogenide glasses and films at room temperature, it gave a median of about 0.75 of the measured value, and 0.6 to 1.15 for eight in ten. Most bulk selenides read about 0.7, as did Ge₂Sb₂Te₅, the best-measured film, while one laboratory's films and two Te-rich glasses mostly read high. It followed the changes among bulk Ge–Ga–Se glasses, but among like tellurides it did worse than assuming none. Other temperatures are unchecked, and many such glasses soften or crystallise below 600 K.", "at_300_k_w_per_m_k": 0.162, "along_x_y_and_z_at_300_k_w_per_m_k": [0.15, 0.14, 0.198], "by_temperature_w_per_m_k": {"100 K": 0.143, "150 K": 0.154, "200 K": 0.158, "250 K": 0.161, "300 K": 0.162, "400 K": 0.164, "500 K": 0.164, "600 K": 0.165}}, "dielectric_response": {"method": "Perturbation theory in r²SCAN+rVV10 by our DFT code, on one shifted k-point, with the ions' part from the harmonic modes at Γ. One soft mode can dominate that part in a cell.", "known_error": "These weren't checked against measurements, and defect levels in a quenched cell's gap can inflate them. In 99 chalcogenide cells the electronic constant was a median 6% above that of a method in VASP, and the static one 9%.", "electronic_dielectric_constant": 8.57, "static_dielectric_constant": 15.1, "mean_born_charges_e": {"Ga": 2.44, "Ge": 2.1, "Se": -1.76, "Te": -0.99}}, "run_times": ["r²SCAN+rVV10 relaxation, perturbation theory with a field and Allen–Feldman sums in our DFT code (103 atoms): 3,600 s on 16 vCPUs (AMD EPYC)."]}